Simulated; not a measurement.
{"formula": "MoGa12Al6", "space_group": "R-3", "property": "electric field gradients and quadrupole couplings", "method": {"name": "r²SCAN", "program": "dft", "known_error": "In our tests on 74 crystals, 83 quadrupole couplings of various elements lay typically 10% from the measured ones, and within 25% four times in five, though small ones can be far off."}, "notes": ["The gradients are for atoms at rest. Vzz is the tensor's principal value of largest size. A coupling is the size of eQVzz/h, for the isotope's tabulated quadrupole moment Q (Stone, IAEA, INDC(NDS)-0833, 2021). A site's number counts its element's sites in the structure's order."], "caution": "Some of these results are doubtful; see the notes after them.", "structure": {"cell": {"a": 8.906, "c": 14.654}, "sites": [["Mo", "3a", 0, 0, 0], ["Ga", "18f", 0.0178, 0.1831, 0.8436], ["Ga", "18f", 0.1056, 0.541, 0.0891], ["Al", "18f", 0.0202, 0.4848, 0.346]], "relaxed_in": "r²SCAN", "starting_structure": "a calculated one from the Alexandria database"}, "values": {"sites": {"Mo": {"Vzz_1e21_V_per_m2": 6.03, "asymmetry": 0.0, "isotope": "95Mo", "quadrupole_coupling_size_MHz": 3.21, "highest_NQR_line_MHz": 0.962}, "Ga1": {"Vzz_1e21_V_per_m2": -7.91, "asymmetry": 0.75, "isotope": "69Ga", "quadrupole_coupling_size_MHz": 32.7, "highest_NQR_line_MHz": 17.8}, "Ga2": {"Vzz_1e21_V_per_m2": 5.46, "asymmetry": 0.52, "isotope": "69Ga", "quadrupole_coupling_size_MHz": 22.6, "highest_NQR_line_MHz": 11.8}, "Al": {"Vzz_1e21_V_per_m2": -1.97, "asymmetry": 0.09, "Vzz_axis": "at 31° to its shortest bond (to Ga)", "isotope": "27Al", "quadrupole_coupling_size_MHz": 6.97, "highest_NQR_line_MHz": 2.09}}}, "ground_state": {"method": "r²SCAN", "program": "dft", "energy_above_hull_meV_per_atom": 118, "magnetic_order": "none"}, "notes_on_the_results": {"notes": ["Among the atoms of Al, Vzz lies along 3 different directions.", "By Löwdin's projections, Al's p orbital along the axis of Vzz holds 0.72 electrons, and the two across it 0.62 each on average. These counts move charge from anions to cations, so they compare only between sites with like neighbours, and to about 0.03 electron. In our tests an imbalance of under 0.2 electron followed the gradient poorly.", "At Mo, Ga1 and Ga2, a coarser mesh of k-points may change the gradient by up to a quarter, or by 0.04 × 10²¹ V/m² where it is small."]}, "run_times": {"this_property": ["r²SCAN single point with electric field gradients, 2 runs (19 atoms): 23 s (7×7×7 k-mesh) and 43 s (640 k-points) on 16 vCPUs (Intel Xeon).", "r²SCAN single point (19 atoms, 7×7×7 k-mesh): 30 s on 16 vCPUs (Intel Xeon).", "Together these used 26 vCPU-minutes."]}}